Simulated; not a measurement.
{"formula": "Zn3GaAlSe6", "space_group": "R3", "property": "point defect", "of": {"defect": "Ni on Zn's site"}, "method": {"name": "HSE06 supercell at one k-point, with the atoms held where r²SCAN left them after a search in PBEsol, and corrected for its size", "program": "VASP 6.6.1, with our DFT code for the band gap and the permittivities, and pydefect 0.10.1 for the correction", "known_error": "Twelve levels of V to Ni in five semiconductors, none an oxide or halide, lay 0.2 eV too near the valence band on average and up to 0.75."}, "notes": ["Charges from +4 to −2 were calculated, in a supercell of 55 atoms whose images lie 10.2 Å apart. There, at one mean-value k-point, away from Γ, VASP relaxed 36 defect structures with PBEsol, and then, with r²SCAN, the best at each charge that the defect held. A relaxation stops, often at its first step in the second functional, once it is predicted to gain under 4 meV more in the first or 8 meV in the second, and that gain is counted. One that runs out of steps may have up to 50 meV left. The size correction (after Kumagai and Oba) uses a static permittivity of 9.0 to 9.7 by axis.", "VASP then ran HSE06 on five of the defect's structures and on the perfect cell, with the atoms held. Those are the states that were stable in r²SCAN or might become so, with any other spin that lay lowest in PBEsol but that neither of the two could hold, and the hybrid hasn't tested any other charge. The valence-band top is the perfect cell's highest level, moved by r²SCAN's step from its k-point to the true top, and the gap of 2.6 eV is HSE06's by our DFT code.", "Where Ni has a partly filled d or f shell, its levels are less sure, since its structures and spins come from semilocal functionals, and a hybrid too can misplace such a shell.", "An electron that might trap itself beside it wasn't sought. Only the nearest neighbours are listed, so longer bonds may be left out.", "The remaining notes are on the crystal's structure and ground state.", "The gap in r²SCAN is typically 20 to 30% too narrow, by our tests."], "caution": "Some of these results are doubtful; see the notes after them.", "values": {"host_band_gap_eV": 2.58, "stable_charges": [0, -1], "transition_levels": [{"charges": "0/-1", "above_valence_band_eV": 1.82, "below_conduction_band_eV": 0.76}]}, "structure": {"cell": {"a": 6.867, "c": 19.354}, "sites": [["Zn", "9b", 0.0057, 0.3154, 0], ["Ga", "3a", 0, 0, 0.1647], ["Al", "3a", 0, 0, 0.5006], ["Se", "3a", 0, 0, 0.2907], ["Se", "3a", 0, 0, 0.6261], ["Se", "3a", 0, 0, 0.9478], ["Se", "9b", 0.0005, 0.3363, 0.127]], "relaxed_in": "r²SCAN", "starting_structure": "a calculated one, made by putting other elements into a structure from the Materials Project or the Crystallography Open Database and relaxing it with the learned potential PET-OMat"}, "ground_state": {"method": "r²SCAN", "program": "our DFT code", "energy_above_hull_meV_per_atom": 22, "magnetic_order": "none"}, "notes_on_the_results": {"notes": ["As the Fermi level rises through the gap, the defect's charge goes from 0 to −1. (0/−1) lies 1.82 eV above the valence-band top and 0.76 eV below the conduction-band bottom. No positive state was found to be stable in the gap (though the crossing (+1/0) lies only 0.14 eV inside the valence band).", "Counting from the valence-band top, the study from r²SCAN's energies, in the same gap, has (+1/0) at 0.27 eV; (0/−1) at 1.83 eV.", "At a charge of 0, with two unpaired electrons and 86% of the atoms' spin on one Ni, it has 4 Se at 2.37 to 2.44 Å, where Zn had 4 Se at 2.37 to 2.52 Å. At a charge of −1, with one unpaired electron and 96% of the atoms' spin on one Ni, it has 4 Se at 2.35 to 2.44 Å, where Zn had 4 Se at 2.37 to 2.52 Å.", "In HSE06 some of the charge is in a band at a charge of +4, so that state is left out.", "HSE06 often makes so wide a gap too narrow, by a few tenths of an eV or, in the widest, by over 2 eV, so levels may lie further from one edge or both than is given, and one just inside the true gap may be missed."]}, "run_times": {"this_property": ["Our DFT code, r²SCAN single point (11 atoms, 50 k-points): 6 s on 4 vCPUs (AMD EPYC).", "Our DFT code, HSE06 single point with band energies (11 atoms, 50 k-points, bands at 2 k-points): 2.1 min on 16 vCPUs (Intel Xeon).", "Our DFT code, r²SCAN single point with band energies (11 atoms, 81 k-points, bands at 4 k-points): 8 s on 4 vCPUs (AMD EPYC).", "Our DFT code, r²SCAN DFPT Γ-point phonons, permittivity and Born charges with their ground state (11 atoms, 4×4×4 k-mesh, further k-points of its own for the field's response): 84 s on 16 vCPUs (AMD EPYC).", "pydefect, finite-size charge corrections, 44 runs: 2 to 3 s each on 4 vCPUs, summing to 89 s.", "Its runs, timed or not, include those on the perfect crystal, and the semilocal search for the defect's structures."]}}